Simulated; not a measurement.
{"formula": "LaZrF7", "space_group": "P2_1", "property": "infrared spectrum", "method": {"name": "r²SCAN, from the harmonic vibrations at Γ and the Born charges", "program": "dft", "known_error": "In our tests of r²SCAN on 200 measured infrared and Raman lines of 41 crystals, half of the frequencies were within 1.6% and nine in ten within 7%, soft ones worst, but no intensity was compared with a measurement."}, "notes": ["By symmetry, the optical modes are 26A + 25B, seen in both Raman and infrared spectra.", "Only a few kinds of bond are examined in naming a mode's motion, so it may also stretch others.", "The lines are at their harmonic, transverse frequencies. Stability away from Γ wasn't calculated. Intensities are areas, averaged over directions and for a mole of the formula as it's written. A relative one has the largest as 100. Brackets give the direction of the field that is absorbed. Only the main shares of the kinetic energy are given.", "The remaining notes are on the crystal's structure and ground state.", "The gap of a halide in r²SCAN is typically 25 to 35% too narrow, by our tests."], "structure": {"cell": {"a": 6.36, "b": 5.91, "c": 8.548, "beta": 102.51}, "sites": [["La", "2a", 0.1581, 0, 0.1877], ["Zr", "2a", 0.3103, 0.0101, 0.7234], ["F", "2a", 0.0711, 0.7832, 0.7127], ["F", "2a", 0.0617, 0.6778, 0.0288], ["F", "2a", 0.1028, 0.2722, 0.7074], ["F", "2a", 0.2636, 1.0009, 0.4834], ["F", "2a", 0.3536, 0.019, 0.9637], ["F", "2a", 0.4579, 0.7449, 0.2696], ["F", "2a", 0.4552, 0.2734, 0.2564]], "relaxed_in": "r²SCAN", "starting_structure": "a calculated one from the Materials Project"}, "values": {"infrared_active_lines": 51, "strongest_line_cm-1": 478, "its_intensity_km_per_mol": 850, "total_intensity_km_per_mol": 3777, "highest_polar_longitudinal_frequency_cm-1": 621, "lines": [{"frequency_cm-1": 33, "symmetry": "A (∥ b)", "relative_intensity": 0, "raman_active": true, "kinetic_energy": "F 97%", "motion": "turns ZrF₆ groups"}, {"frequency_cm-1": 37, "symmetry": "B (⊥ b)", "relative_intensity": 0, "raman_active": true, "kinetic_energy": "F 97%", "motion": "turns ZrF₆ groups"}, {"frequency_cm-1": 55, "symmetry": "A (∥ b)", "relative_intensity": 0, "raman_active": true, "kinetic_energy": "F 38%, La 33%, Zr 28%"}, {"frequency_cm-1": 64, "symmetry": "B (⊥ b)", "relative_intensity": 0, "raman_active": true, "kinetic_energy": "F 61%, Zr 26%"}, {"frequency_cm-1": 69, "symmetry": "A (∥ b)", "relative_intensity": 0, "raman_active": true, "kinetic_energy": "F 73%, La 23%"}, {"frequency_cm-1": 70, "symmetry": "B (⊥ b)", "relative_intensity": 0, "raman_active": true, "kinetic_energy": "F 93%", "motion": "turns ZrF₆ groups"}, {"frequency_cm-1": 96, "symmetry": "A (∥ b)", "relative_intensity": 0, "raman_active": true, "kinetic_energy": "F 69%, La 18%"}, {"frequency_cm-1": 100, "symmetry": "A (∥ b)", "relative_intensity": 1, "raman_active": true, "kinetic_energy": "F 87%"}, {"frequency_cm-1": 118, "symmetry": "A (∥ b)", "relative_intensity": 5, "raman_active": true, "kinetic_energy": "F 67%, La 20%"}, {"frequency_cm-1": 119, "symmetry": "B (⊥ b)", "relative_intensity": 0, "raman_active": true, "kinetic_energy": "F 83%"}, {"frequency_cm-1": 124, "symmetry": "B (⊥ b)", "relative_intensity": 0, "raman_active": true, "kinetic_energy": "F 65%, La 31%"}, {"frequency_cm-1": 126, "symmetry": "A (∥ b)", "relative_intensity": 1, "raman_active": true, "kinetic_energy": "F 98%", "motion": "bends ZrF₆ groups"}, {"frequency_cm-1": 130, "symmetry": "B (⊥ b)", "relative_intensity": 0, "raman_active": true, "kinetic_energy": "F 90%", "motion": "bends ZrF₆ groups"}, {"frequency_cm-1": 133, "symmetry": "A (∥ b)", "relative_intensity": 0, "raman_active": true, "kinetic_energy": "F 89%", "motion": "turns ZrF₆ groups"}, {"frequency_cm-1": 139, "symmetry": "A (∥ b)", "relative_intensity": 0, "raman_active": true, "kinetic_energy": "F 72%, La 20%"}, {"frequency_cm-1": 140, "symmetry": "A (∥ b)", "relative_intensity": 13, "raman_active": true, "kinetic_energy": "F 63%, La 31%"}, {"frequency_cm-1": 145, "symmetry": "B (⊥ b)", "relative_intensity": 14, "raman_active": true, "kinetic_energy": "F 70%, La 20%"}, {"frequency_cm-1": 147, "symmetry": "B (⊥ b)", "relative_intensity": 4, "raman_active": true, "kinetic_energy": "F 90%"}, {"frequency_cm-1": 151, "symmetry": "B (⊥ b)", "relative_intensity": 2, "raman_active": true, "kinetic_energy": "F 80%", "motion": "bends ZrF₆ groups"}, {"frequency_cm-1": 156, "symmetry": "B (⊥ b)", "relative_intensity": 31, "raman_active": true, "kinetic_energy": "F 58%, La 40%"}, {"frequency_cm-1": 160, "symmetry": "A (∥ b)", "relative_intensity": 2, "raman_active": true, "kinetic_energy": "F 76%, Zr 19%", "motion": "bends ZrF₆ groups"}, {"frequency_cm-1": 168, "symmetry": "A (∥ b)", "relative_intensity": 2, "raman_active": true, "kinetic_energy": "F 91%", "motion": "bends ZrF₆ groups"}, {"frequency_cm-1": 175, "symmetry": "B (⊥ b)", "relative_intensity": 11, "raman_active": true, "kinetic_energy": "F 82%, La 17%", "motion": "bends ZrF₆ groups"}, {"frequency_cm-1": 182, "symmetry": "A (∥ b)", "relative_intensity": 4, "raman_active": true, "kinetic_energy": "F 74%, La 26%"}, {"frequency_cm-1": 193, "symmetry": "B (⊥ b)", "relative_intensity": 5, "raman_active": true, "kinetic_energy": "F 90%"}, {"frequency_cm-1": 213, "symmetry": "A (∥ b)", "relative_intensity": 0, "raman_active": true, "kinetic_energy": "F 83%", "motion": "bends ZrF₆ groups"}, {"frequency_cm-1": 219, "symmetry": "B (⊥ b)", "relative_intensity": 4, "raman_active": true, "kinetic_energy": "F 70%, Zr 26%", "motion": "bends ZrF₆ groups"}, {"frequency_cm-1": 223, "symmetry": "A (∥ b)", "relative_intensity": 1, "raman_active": true, "kinetic_energy": "F 74%, Zr 22%", "motion": "bends ZrF₆ groups"}, {"frequency_cm-1": 231, "symmetry": "B (⊥ b)", "relative_intensity": 0, "raman_active": true, "kinetic_energy": "F 73%", "motion": "bends ZrF₆ groups"}, {"frequency_cm-1": 235, "symmetry": "B (⊥ b)", "relative_intensity": 2, "raman_active": true, "kinetic_energy": "F 62%, Zr 24%", "motion": "bends ZrF₆ groups"}, {"frequency_cm-1": 238, "symmetry": "A (∥ b)", "relative_intensity": 0, "raman_active": true, "kinetic_energy": "F 79%", "motion": "bends ZrF₆ groups"}, {"frequency_cm-1": 244, "symmetry": "B (⊥ b)", "relative_intensity": 0, "raman_active": true, "kinetic_energy": "F 77%", "motion": "bends ZrF₆ groups"}, {"frequency_cm-1": 254, "symmetry": "A (∥ b)", "relative_intensity": 0, "raman_active": true, "kinetic_energy": "F 64%, Zr 18%, La 17%", "motion": "bends ZrF₆ groups"}, {"frequency_cm-1": 255, "symmetry": "B (⊥ b)", "relative_intensity": 0, "raman_active": true, "kinetic_energy": "F 75%", "motion": "bends ZrF₆ groups"}, {"frequency_cm-1": 256, "symmetry": "A (∥ b)", "relative_intensity": 0, "raman_active": true, "kinetic_energy": "F 95%", "motion": "bends ZrF₆ groups"}, {"frequency_cm-1": 266, "symmetry": "B (⊥ b)", "relative_intensity": 1, "raman_active": true, "kinetic_energy": "F 94%", "motion": "bends ZrF₆ groups"}, {"frequency_cm-1": 278, "symmetry": "A (∥ b)", "relative_intensity": 0, "raman_active": true, "kinetic_energy": "F 65%, La 22%", "motion": "bends ZrF₆ groups"}, {"frequency_cm-1": 341, "symmetry": "A (∥ b)", "relative_intensity": 17, "raman_active": true, "kinetic_energy": "F 95%", "motion": "stretches La–F"}, {"frequency_cm-1": 391, "symmetry": "B (⊥ b)", "relative_intensity": 22, "raman_active": true, "kinetic_energy": "F 96%", "motion": "stretches La–F"}, {"frequency_cm-1": 452, "symmetry": "A (∥ b)", "relative_intensity": 21, "raman_active": true, "kinetic_energy": "F 93%", "motion": "stretches Zr–F antisymmetrically"}, {"frequency_cm-1": 458, "symmetry": "A (∥ b)", "relative_intensity": 58, "raman_active": true, "kinetic_energy": "F 83%, Zr 17%", "motion": "stretches Zr–F antisymmetrically"}, {"frequency_cm-1": 458, "symmetry": "B (⊥ b)", "relative_intensity": 37, "raman_active": true, "kinetic_energy": "F 75%, Zr 25%", "motion": "stretches Zr–F antisymmetrically"}, {"frequency_cm-1": 460, "symmetry": "B (⊥ b)", "relative_intensity": 3, "raman_active": true, "kinetic_energy": "F 99%", "motion": "stretches Zr–F antisymmetrically"}, {"frequency_cm-1": 463, "symmetry": "A (∥ b)", "relative_intensity": 7, "raman_active": true, "kinetic_energy": "F 98%", "motion": "stretches Zr–F antisymmetrically"}, {"frequency_cm-1": 469, "symmetry": "B (⊥ b)", "relative_intensity": 56, "raman_active": true, "kinetic_energy": "F 75%, Zr 25%", "motion": "stretches Zr–F antisymmetrically"}, {"frequency_cm-1": 475, "symmetry": "A (∥ b)", "relative_intensity": 12, "raman_active": true, "kinetic_energy": "F 73%, Zr 27%", "motion": "stretches Zr–F antisymmetrically"}, {"frequency_cm-1": 478, "symmetry": "B (⊥ b)", "relative_intensity": 100, "raman_active": true, "kinetic_energy": "F 73%, Zr 26%", "motion": "stretches Zr–F antisymmetrically"}, {"frequency_cm-1": 492, "symmetry": "A (∥ b)", "relative_intensity": 0, "raman_active": true, "kinetic_energy": "F 68%, Zr 31%", "motion": "stretches Zr–F antisymmetrically"}, {"frequency_cm-1": 562, "symmetry": "B (⊥ b)", "relative_intensity": 1, "raman_active": true, "kinetic_energy": "F 99%", "motion": "stretches Zr–F antisymmetrically"}, {"frequency_cm-1": 605, "symmetry": "B (⊥ b)", "relative_intensity": 0, "raman_active": true, "kinetic_energy": "F 100%", "motion": "stretches Zr–F symmetrically"}, {"frequency_cm-1": 620, "symmetry": "A (∥ b)", "relative_intensity": 0, "raman_active": true, "kinetic_energy": "F 100%", "motion": "stretches Zr–F symmetrically"}]}, "ground_state": {"method": "r²SCAN", "program": "dft", "energy_above_hull_meV_per_atom": 33, "magnetic_order": "none"}, "notes_on_the_results": {"notes": ["The Born charges, as means over directions and each element's atoms, are 4.23 for La, 4.80 for Zr and −1.29 for F. A line's dipole needn't follow from the mean Born charges, since their principal values run from −2.79 to −0.60 for F."]}, "run_times": {"this_property": ["r²SCAN DFPT Γ-point phonons, permittivity and Born charges with their ground state (18 atoms, 36 k-points, further k-points of its own for the field's response): 41 s on 16 vCPUs (AMD EPYC)."]}}